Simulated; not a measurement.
{"formula": "Hf2TiS6", "space_group": "C2/m", "property": "point defect", "of": {"defect": "F on S's site", "site": ["S", "4i", 0.3689, 0, 0.9778]}, "method": {"name": "r²SCAN+rVV10 supercell at one k-point, searched from several starting structures in PBEsol, corrected for its size, and set against HSE06's band edges", "program": "VASP 6.6.1, with our DFT code for the band edges and the permittivity, and pydefect 0.10.1 for the correction"}, "notes": ["Only the nearest neighbours are listed, so longer bonds may be left out."], "caution": "Some of these results are doubtful; see the notes after them.", "values": {"host_band_gap_eV": 1.31, "stable_charges": [1, 0], "further_charges_may_be_stable": true, "transition_levels": [{"charges": "+1/0", "above_valence_band_eV": 0.95, "below_conduction_band_eV": 0.36, "kind": "electron localised at the defect"}], "formation_energy_with_fermi_level_at_valence_band_top_eV": {"+1": -0.18, "0": 0.77}, "formation_energy_with_fermi_level_in_mid_gap_eV": 0.48, "growth_for_these_energies": {"favours_the_defect": "most", "chemical_potentials_from_elements_at_0_K_eV": {"F": -4.15, "S": -0.72}, "in_equilibrium_with": ["the phases into which the crystal would decompose, in its place", "solid HfS₂ from the Materials Project", "solid TiS₂ from the Materials Project", "solid HfF₄ (structure by analogy)", "solid Ti₁₃S₂₄ from the Materials Project"]}, "unpaired_electrons": {"+1": 0, "0": 1}, "capture_of_a_carrier": {"charge_before": 0, "captures": "hole", "zero_phonon_line_eV": 0.95, "relaxation_energy_eV": 0.34, "mean_phonon_energy_meV": 33, "huang_rhys_factor": 10.3, "classical_barrier_to_nonradiative_capture_eV": 0.27, "emission_peak_if_radiative_eV": 0.61, "emission_width_at_300_K_eV": 0.33}}, "structure": {"cell": {"a": 13.21, "b": 3.564, "c": 8.495, "beta": 105.65}, "sites": [["Hf", "4i", 0.3342, 0, 0.6719], ["Ti", "2a", 0, 0, 0], ["S", "4i", 0.0262, 0, 0.2949], ["S", "4i", 0.306, 0, 0.3623], ["S", "4i", 0.3689, 0, 0.9778]], "relaxed_in": "r²SCAN+rVV10", "starting_structure": "a calculated one from the Alexandria database"}, "ground_state": {"method": "r²SCAN+rVV10", "program": "our DFT code", "energy_above_hull_meV_per_atom": 14, "magnetic_order": "none"}, "notes_on_the_results": {"notes": ["Charges from +1 to −1 were calculated, in a supercell of 54 atoms whose images lie 10.7 Å apart. There, at one mean-value k-point, away from Γ, VASP relaxed 13 defect structures with PBEsol, and then, with r²SCAN+rVV10, the best at each charge that the defect held. A relaxation stops, often at its first step in the second functional, once it is predicted to gain under 4 meV more in the first or 8 meV in the second, and that gain is counted. One that runs out of steps may have up to 50 meV left. The size correction (after Kumagai and Oba) uses a static permittivity of 6 to over 200 by axis. Of three sites it is on the one that is lowest at a charge of +1, by 0.03 and 0.12 eV in PBEsol. Its other charges were started only there, and on another site its levels may differ.", "Aligned by the mean electrostatic potential, HSE06's valence-band top lies 0.28 eV below r²SCAN+rVV10's, and its conduction-band bottom 0.31 eV above r²SCAN+rVV10's, whose gap is 0.72 eV with the supercell's settings. These values leave out spin–orbit coupling, which hardly changes the ground state's gap. Unless it is said below, a deep level stays put while those edges move, so its depth changes by that edge's shift.", "At the level (+1/0) the electron is localised on and around one Ti (one with 6 S neighbours). Its energy is taken from the orbital that it fills, in the distorted cell with that orbital empty, since r²SCAN would spread it out, and moves with the conduction-band bottom from r²SCAN to HSE06. It isn't known whether the defect can turn negative, since no starting structure put a second electron into the first one's distortion.", "At a charge of +1, it has 1 Hf at 2.03 Å and 1 Ti at 2.24 Å, where S had 2 Ti at 2.46 Å and 1 Hf at 2.51 Å (of which 1 Ti is now 2.97 Å away), and lies 0.6 Å off the site. At a charge of 0 the defect has the localised electron. 45% of its orbital is on one Ti, with 42% in all on two more Ti nearby. The first Ti's 6 bonds to S, of 2.38 to 2.56 Å, change by between −0.02 and +0.06 Å.", "These energies put the crystal 14 meV per atom above its competing phases of other formulas, which is within the functional's error, so it is taken as level with them, which narrows the chemical potentials' range or fixes them.", "At a charge of 0 the defect can capture a hole from the valence-band top, which frees 0.95 eV. The atoms then move, by 1.4 amu^½ Å in mass-weighted distance, and give 0.34 eV to phonons, so the emission peaks at 0.61 eV. Of that relaxation, 0.25 eV is the correction for the cell's size, mostly for the ions' polarisation beyond it. The motion and its forces are only those within the cell. By the forces that set off that motion, the phonons' mean energy is 33 meV, and so the Huang–Rhys factor is 10. That makes the band 0.25 eV wide at half its height in the cold, and 0.33 eV at 300 K. The two states' parabolas cross 0.27 eV up, which is the classical barrier to capture without light. Any error in HSE06's gap passes into these energies. Stiff modes rule the phonons' mean energy, so the Huang–Rhys factor is a lower bound. In our tests in GaN, this method's emission peaks were 0.15 to 0.9 eV too low.", "At a charge of −1 the extra electrons spread widely from each of the search's usual starting structures that settled in PBEsol, whose conduction band lies too low. A DX centre isn't ruled out.", "F₂ is taken as no richer than at 1000 K and 1 bar, and all else is at 0 K. With the Fermi level less than 0.18 eV above the valence-band top its energy is below zero, so it would form until it had pushed the Fermi level back.", "The remaining notes are on the crystal's structure and ground state.", "At its size, the gap in r²SCAN+rVV10 is typically 20 to 40% too narrow, by our tests, and can be under half the real one."], "on_the_method": {"known_error": "Twenty donors' levels were 0.15 eV from measured ones on average, but the seven deeper than 0.1 eV were 0.4 off and the worst 1.4; formation energies were 0.5 eV off for Schottky and Frenkel pairs, nearly all in halides, and a like calculation of neutral oxygen vacancies was 0.8 eV off."}}, "run_times": {"this_property": ["Our DFT code, r²SCAN single point, 2 runs (9 atoms): 7 s (60 k-points) and 16 s (225 k-points) on 4 vCPUs (AMD EPYC).", "Our DFT code, r²SCAN single point with band energies (9 atoms, 120 k-points, bands at 206 k-points): 10 s on 16 vCPUs (AMD EPYC).", "Our DFT code, r²SCAN single point with band energies (9 atoms, 120 k-points, bands at 52 k-points): 15 s on 4 vCPUs (AMD EPYC).", "Our DFT code, HSE06 single point with band energies (9 atoms, 96 k-points, bands at 8 k-points): 60 min on 16 vCPUs (AMD EPYC).", "Our DFT code, r²SCAN single point with band energies (9 atoms, 135 k-points, bands at 4 k-points): 9 s on 4 vCPUs (AMD EPYC).", "Our DFT code, r²SCAN DFPT Γ-point phonons, permittivity and Born charges with their ground state (9 atoms, 225 k-points, further k-points of its own for the field's response): 67 s on 16 vCPUs (AMD EPYC).", "Our DFT code, r²SCAN DFPT Γ-point phonons with their ground state (9 atoms, 960 k-points): 1.7 min on 16 vCPUs (AMD EPYC).", "pydefect, finite-size charge corrections, 19 runs: 2 to 5 s each on 4 vCPUs, summing to 55 s.", "Its runs, timed or not, include those on the perfect crystal, and any on an element, but not those behind its hull of competing phases."]}}